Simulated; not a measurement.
{"formula": "CdCl2·2H2O", "space_group": "C2/m", "property": "effective masses", "method": {"name": "r²SCAN+rVV10 without spin–orbit coupling or phonons, as the bare bands' conductivity masses, averaged over each edge's carriers at 300 K", "program": "The DFT code and BoltzTraP2 26.3.1", "known_error": "In our tests against HSE06 with spin–orbit coupling, r²SCAN's mean masses were 8% off for the electrons of 12 semiconductors and 13% off for the holes of nine, which were mostly too light."}, "notes": ["A carrier's mass is the harmonic mean over directions.", "The distance to the next band is the least at one k-point, among the states within 0.1 eV of the edge.", "Coordinates of k are in the reciprocal axes of the conventional cell.", "The remaining notes are on the crystal's structure and ground state.", "The gap in r²SCAN+rVV10 is typically 20 to 30% too narrow, by our tests."], "structure": {"cell": {"a": 7.264, "b": 9.011, "c": 3.762, "beta": 97.33}, "sites": [["Cd", "2a", 0, 0, 0], ["O", "4g", 0, 0.2523, 0], ["H", "8j", 0.0805, 0.3165, 0.159], ["Cl", "4i", 0.2526, 0, 0.5566]], "relaxed_in": "r²SCAN+rVV10", "starting_structure": "a calculated one from the Open Quantum Materials Database"}, "values": {"electron_mass_mₑ": 0.4, "electron_masses_by_direction_mₑ": {"at 29° from the normal to the ab plane": 0.35, "at 3° from [10−1]": 0.4, "along b": 0.48}, "electron_density_of_states_mass_mₑ": 0.4, "effective_density_of_conduction_states_at_300_K_per_cm3": 6.4e+18, "conduction_bottom_at": "Γ", "distance_to_the_next_conduction_band_eV": 2.82, "hole_mass_mₑ": 1.8, "hole_masses_by_direction_mₑ": {"at 11° from [10−1]": 1.0, "at 24° from [101]": 1.6, "along b": 35}, "hole_density_of_states_mass_mₑ": 4.6, "effective_density_of_valence_states_at_300_K_per_cm3": 2.5e+20, "valence_top_at": "zone-boundary point k = (0, 0, 0.5)", "distance_to_the_next_valence_band_eV": 0.45}, "ground_state": {"method": "r²SCAN+rVV10", "program": "dft", "energy_above_hull_meV_per_atom": 8, "magnetic_order": "none"}, "run_times": {"this_property": ["r²SCAN+rVV10 single point with band energies, 5 runs (9 atoms, 80 k-points): from 4 s (bands at 320 k-points) to 7 s (bands at 305 k-points) on 16 vCPUs (AMD EPYC), summing to 27 s.", "BoltzTraP2, band interpolation and Boltzmann transport (9 atoms, 2 bands, 665 irreducible k-points): 13 s on 4 vCPUs (AMD EPYC).", "Together these used 8.1 vCPU-minutes."]}}